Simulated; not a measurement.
{"formula": "Sr4Mg6F19", "space_group": "I23", "property": "orbital make-up of the electronic states", "method": {"name": "r²SCAN, with Löwdin's projections of the states", "program": "our DFT code", "known_error": "In our tests on 61 crystals, our DFT code and VASP agreed within 0.05 eV on a centre and 1 point on a share nine times in ten, but another choice of orbitals often changes a share by 10 to 60% of itself, and typically moves a centre by 0.1 eV, or by 0.3 for an early metal's d and 0.7 for a metal's p."}, "notes": ["Our DFT code projects the states on free atoms' orbitals, made orthogonal by Löwdin's method, and our own script averages over energy, so counts and shares are approximate.", "A shell's centre is the mean energy of the middle 80% of its filled states, over all its element's atoms, and its marks are the means around their 10% and 90% points. Its count includes its share of the bonds, so a formally empty shell has one too.", "Energies are from the Fermi level, and states are counted down to −12 eV. A shell may have gaps between its marks, so its centre is a mean and needn't be a level. Weight in a distant band can pull a mark far out, and the centre too.", "Densities of states are of both spins, and are converged to about 5%, except beside narrow peaks and in dips. Those at the Fermi level are averaged over about 0.1 eV, so beside a steep edge they take in its tail.", "The empty d shell of Sr is projected on for the shares, and not for the counts.", "The d shell of Sr is wide enough to take in part of the neighbours' states, so its weight at the Fermi level can be too high."], "caution": "Some of these results are doubtful; see the notes after them.", "structure": {"cell": {"a": 9.152}, "sites": [["Sr", "8c", 0.1637, 0.1637, 0.1637], ["Mg", "12e", 0.1627, 0.5, 0], ["F", "2a", 0, 0, 0], ["F", "12d", 0.3523, 0, 0], ["F", "24f", 0.0338, 0.2888, 0.6719]], "relaxed_in": "r²SCAN", "starting_structure": "a calculated one from the Alexandria database"}, "values": {"filled_shells": {"F 2p": {"electrons_per_atom": 5.8, "centre_eV": -9.85, "lower_mark_eV": -11.2, "upper_mark_eV": -9.0}}, "states_at_the_fermi_level_per_eV_per_atom": 0.067, "mean_states_per_eV_per_atom_in_ranges_from_the_fermi_level": {"−1.5 to 0 eV": 0.023, "−0.3 to 0 eV": 0.053, "0 to 0.3 eV": 0.086, "0 to 1.5 eV": 0.18}, "shares_at_the_fermi_level_percent": {"Sr 4d": 17, "F 2p": 5, "the rest": 78}, "states_at_the_fermi_level_per_eV_per_atom_of_its_element": {"Sr 4d": 0.083, "F 2p": 0.005}}, "ground_state": {"method": "r²SCAN", "program": "our DFT code", "energy_above_hull_meV_per_atom": 93, "magnetic_order": "none"}, "notes_on_the_results": {"notes": ["What a shell has below the lowest energy that is counted, as in the 2s bands of N, O and F, is left out, so its count can be short. That limit may run through a band here, so the marks and centres of F 2p may depend on it.", "Within 1.5 eV of the Fermi level the density of states, per eV and atom and averaged over about 0.1 eV, is highest (0.49) at +0.95 eV. It stays above half of that from +0.73 to +1.13 eV. Unaveraged, it is under 0.002, as in a gap or a very light band, from about −8.78 to −1.03 eV.", "The rest of the states lies in shells that aren't named, such as most elements' outer s, or in no orbital, as between the atoms. At the Fermi level it is so large that the named shells are a poor description. Most metals' empty p shells aren't projected on, so their neighbours' counts and shares take in part of that weight.", "The remaining notes are on the crystal's structure and ground state.", "The ground state's Fermi level lies about 1.1 eV above a gap of about 7.7 eV, with 1 electron between them for every 29 atoms.", "In our runs, under 1% of the halogen-rich crystals that began from a measured structure were metals without moments. So the real crystal may distort, split its valences or take moments, and have a gap, though HSE06 seldom opened one in such a metal's own structure."]}, "run_times": {"this_property": ["Our DFT code, r²SCAN single point with density of states, 2 runs (29 atoms, 6×6×6 k-mesh, 10×10×10 k-mesh for the density of states): 63 to 67 s each on 16 vCPUs.", "Of these, the runs added for the analysis of the shells (methods run: r²SCAN) used 17 vCPU-minutes.", "Of these, the runs added for the analysis of the Fermi level (methods run: r²SCAN) used 18 vCPU-minutes.", "A calculation may also rest on runs that weren't added for it."]}}